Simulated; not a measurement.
{"formula": "As2Se3", "space_group": "P2_1/c", "property": "a dopant's or impurity's charge states, levels and formation energy", "of": {"defect": "Si on Se's site", "site": ["Se", "4e", 0.3178, 0.0911, 0.3468]}, "series": ["Guests on Se's site in As2Se3 (P2_1/c)", "Si on Se's site in different crystals"], "results": {"r²SCAN+rVV10": {"method": {"name": "r²SCAN+rVV10 supercell at one k-point, searched from several starting structures in PBEsol, corrected for its size, and set against HSE06's band edges, with the energies of the states that are stable or nearly so from a larger supercell of 120 atoms at four k-points", "program": "VASP 6.6.1 for the supercells and the alignment of the band edges, and our DFT code for the host's permittivities, gap in HSE06 and competing phases, with our own scripts for the search, the relaxations and the size correction", "known_error": "As it's run here, against 16 measured levels of s and p elements on a site (12 in Si or Ge), this method was 0.09 eV off on average, or 7% of the gap (34% at worst), where guessing mid-gap is 31% off. That passed our mark. It gave no value for 2 more. The tests of the method as it's run here weren't blind: the calculation, and our rules for which values count, were refined after results on those cases had been seen, though nothing was fitted to them. Formation energies were checked only for 8 interstitial 3d metals in Si, and were 0.43 eV (16%) from measured ones on average, and mostly too low.", "formation_energies": "They are VASP's, all shifted by under 0.01 eV, which is our DFT code's difference from it on single points at a charge of 0, each with its own elements. That is because VASP's PAW files here are lighter."}, "values": {"host_band_gap_in_HSE06_eV": 2.0, "stable_charges": [2, 1, 0, -1, -2], "transition_levels": [{"charges": "+2/+1", "above_valence_band_eV": 0.72, "below_conduction_band_eV": 1.28}, {"charges": "+1/0", "above_valence_band_eV": 0.78, "below_conduction_band_eV": 1.22}, {"charges": "0/-1", "above_valence_band_eV": 1.11, "below_conduction_band_eV": 0.89}, {"charges": "-1/-2", "above_valence_band_eV": 1.15, "below_conduction_band_eV": 0.85}], "formation_energy_with_fermi_level_at_valence_band_top_eV": {"+2": 1.33, "+1": 2.05, "0": 2.83, "-1": 3.93, "-2": 5.09}, "formation_energy_with_fermi_level_in_mid_gap_eV": 2.83, "growth_for_these_energies": {"favours_the_defect": "most", "chemical_potentials_from_elements_at_0_K_eV": {"Si": -1.05, "Se": -0.23}, "in_equilibrium_with": ["elemental As", "solid SiSe₂ (structure by analogy)"]}, "unpaired_electrons": {"+2": 0, "+1": 1, "0": 0, "-1": 1, "-2": 0}, "capture_of_a_carrier": {"check_of_the_relaxation_energy": {"method": "r²SCAN+rVV10 in VASP, on its own structures, corrected for each cell's size", "in_120_atoms_with_four_k_points_eV": 0.58}, "charge_before": -1, "captures": "hole", "zero_phonon_line_eV": 1.11, "mean_phonon_energy_meV": null, "huang_rhys_factor": null, "classical_barrier_to_nonradiative_capture_eV": null, "emission_peak_if_radiative_eV": 0.52, "emission_width_at_300_K_eV": null}}, "bader_charges": {"method": "Bader's partition of r²SCAN+rVV10's density in our DFT code, on VASP's structures and spins, in units of e. They are usually much smaller than formal charges.", "by_the_cell's_charge": {"+2": {"guest": 1.4, "atom_that_it_replaces": -0.39, "nearest_neighbours": [{"element": "As", "count": 2, "mean_charge": 0.18, "in_the_perfect_crystal": 0.54}, {"element": "Se", "count": 2, "mean_charge": -0.61, "in_the_perfect_crystal": -0.35}]}, "+1": {"guest": 1.41, "atom_that_it_replaces": -0.39, "nearest_neighbours": [{"element": "As", "count": 2, "mean_charge": 0.16, "in_the_perfect_crystal": 0.54}, {"element": "Se", "count": 2, "mean_charge": -0.62, "in_the_perfect_crystal": -0.35}]}, "0": {"guest": 0.62, "atom_that_it_replaces": -0.39, "nearest_neighbours": [{"element": "As", "count": 3, "mean_charge": 0.25, "in_the_perfect_crystal": 0.54}, {"element": "Se", "count": 1, "mean_charge": -0.43, "in_the_perfect_crystal": -0.33}]}, "−1": {"guest": 0.73, "atom_that_it_replaces": -0.39, "nearest_neighbours": [{"element": "As", "count": 2, "mean_charge": 0.08, "in_the_perfect_crystal": 0.54}, {"element": "Se", "count": 1, "mean_charge": -0.65, "in_the_perfect_crystal": -0.36}]}, "−2": {"guest": 0.62, "atom_that_it_replaces": -0.39, "nearest_neighbours": [{"element": "As", "count": 4, "mean_charge": 0.18, "in_the_perfect_crystal": 0.54}]}}}, "second_code": {"method": "Our DFT code repeated the stable states in r²SCAN+rVV10 as single points on VASP's structures and spins, with its own PAW files and its own energies of the elements. It then searched each for a lower electronic state, with the spin free and the atoms held. The structures, the band edges, any change in a larger supercell and any hydrogen-like estimate are taken from the first calculation, so those aren't checked.", "levels_above_valence_band": {"(+2/+1)": {"VASP_eV": 0.72, "dft_eV": 0.72, "difference_as_percent_of_the_gap": 0.3}, "(+1/0)": {"VASP_eV": 0.78, "dft_eV": 0.78, "difference_as_percent_of_the_gap": 0.3}, "(0/−1)": {"VASP_eV": 1.11, "dft_eV": 1.12, "difference_as_percent_of_the_gap": 0.6}, "(−1/−2)": {"VASP_eV": 1.15, "dft_eV": 1.16, "difference_as_percent_of_the_gap": 0.6}}, "formation_energy_from_the_elements_in_mid_gap": {"VASP_eV": 2.0, "dft_eV": 2.01, "difference_as_percent": 0.0}, "search_by_charge": {"+2": "It found no state more than 0.05 eV lower.", "+1": "It found no state more than 0.05 eV lower.", "0": "It found no state more than 0.05 eV lower.", "−1": "It found no state more than 0.05 eV lower.", "−2": "It found no state more than 0.05 eV lower."}}, "g0w0": {"method": "Our DFT code ran G₀W₀ from r²SCAN, without spin–orbit coupling, on the host's own cell, with a k-mesh of 4×2×2, and on the defect's closed shells, with the supercell's 60 sites and one k-point. A closed shell's quasiparticle gives the level with the atoms held, and our own code corrects that for the cell's size, taking its charge as a point. VASP's energy of the relaxation that follows is added where an electron leaves, and subtracted where one arrives. A level that takes several electrons at once is the mean of its steps. These levels weren't converged in the cell's size or checked against measurements, and a d or f level can depend strongly on the functional from which G₀W₀ starts.", "host's_gap_eV": 2.13, "levels": {"(+1/0)": {"G₀W₀'s_level_above_its_valence_band_eV": 0.76, "as_percent_of_its_gap": 36, "steps": [{"from_charge": 0, "to_charge": 1, "G₀W₀'s_level_with_the_atoms_held_eV": 0.13, "r²SCAN+rVV10's_relaxation_energy_eV": 0.58, "change_in_a_larger_supercell_eV": 0.06}]}, "(0/−1)": {"r²SCAN+rVV10's_level_as_percent_of_HSE06's_gap": 56, "no_value_in_G₀W₀": "Some of the charge went to a band."}}}}, "HSE06": {"method": {"name": "HSE06 supercell at one k-point, with the atoms relaxed from where r²SCAN+rVV10 left them after a search in PBEsol, and corrected for its size, with r²SCAN+rVV10's changes of energy in a larger supercell of 120 atoms at four k-points", "program": "Our DFT code, after the semilocal runs in VASP 6.6.1, with our own scripts for the search, the relaxations and the size correction", "known_error": "As it's run here, against 18 measured levels of s and p elements on a site (13 in Si or Ge), this method was 0.08 eV off on average, or 9% of the gap (36% at worst), and mostly too high, where guessing mid-gap is 32% off. That passed our mark. The tests of the method as it's run here weren't blind: the calculation, and our rules for which values count, were refined after results on those cases had been seen, though nothing was fitted to them."}, "values": {"host_band_gap_eV": 2.04, "stable_charges": [2, 1, 0, -1, -2], "transition_levels": [{"charges": "+2/+1", "above_valence_band_eV": 0.82, "below_conduction_band_eV": 1.22}, {"charges": "+1/0", "above_valence_band_eV": 0.83, "below_conduction_band_eV": 1.21}, {"charges": "0/-1", "above_valence_band_eV": 1.22, "below_conduction_band_eV": 0.81}, {"charges": "-1/-2", "above_valence_band_eV": 1.23, "below_conduction_band_eV": 0.8}], "capture_of_a_carrier": {"check_of_the_relaxation_energy": {"method": "r²SCAN+rVV10 in VASP, on its own structures, corrected for each cell's size", "in_the_first_supercell_at_one_k_point_eV": 0.47, "in_120_atoms_with_four_k_points_eV": 0.46}, "charge_before": 1, "captures": "electron", "zero_phonon_line_eV": 1.21, "relaxation_energy_eV": 0.55, "mean_phonon_energy_meV": null, "huang_rhys_factor": null, "classical_barrier_to_nonradiative_capture_eV": null, "emission_peak_if_radiative_eV": 0.66, "emission_width_at_300_K_eV": null}}}, "DD-RSH-CAM": {"method": {"name": "DD-RSH-CAM supercell at one k-point, with the atoms relaxed from where r²SCAN+rVV10 left them after a search in PBEsol, and corrected for its size, with r²SCAN+rVV10's changes of energy in a larger supercell of 120 atoms at four k-points", "program": "Our DFT code, after the semilocal runs in VASP 6.6.1, with our own scripts for the search, the relaxations and the size correction", "known_error": "As it's run here, against 16 measured levels of s and p elements on a site (13 in Si or Ge), this method was 0.10 eV off on average, or 10% of the gap (42% at worst), and mostly too high, where guessing mid-gap is 31% off. That passed our mark. It gave no value for 2 more. The tests of the method as it's run here weren't blind: the calculation, and our rules for which values count, were refined after results on those cases had been seen, though nothing was fitted to them."}, "values": {"host_band_gap_eV": 2.16, "stable_charges": [2, 0, -1, -2], "further_charges_may_be_stable": true, "transition_levels": [{"charges": "+2/0", "above_valence_band_eV": 0.89, "below_conduction_band_eV": 1.27}, {"charges": "0/-1", "above_valence_band_eV": 1.29, "below_conduction_band_eV": 0.86}, {"charges": "-1/-2", "above_valence_band_eV": 1.31, "below_conduction_band_eV": 0.85}]}}}, "formation_energy_from_the_elements_in_mid_gap": {"about": "The guest comes from its element at 0 K, and any atom that it replaces returns to its own, so no compound limits their chemical potentials. The Fermi level is in the middle of HSE06's gap, and each method has its own lowest charge there. The elements have r²SCAN's structures and magnetic orders in each method, but for weak moments and moves worth under 0.05 eV, and any change that r²SCAN found in a larger supercell is added in each. Unless it's noted otherwise, the r²SCAN and rev-vdW-DF2 values are VASP's, shifted by our DFT code's difference from it on single points in r²SCAN. The HSE06 value comes from the same code and supercells as its levels, with no dispersion forces. The rev-vdW-DF2 value comes from single points in VASP on r²SCAN's structures and spins, at each charge within 0.5 eV of the lowest in r²SCAN. HSE06's and rev-vdW-DF2's formation energies haven't been checked against measurements.", "r²SCAN+rVV10": {"program": "VASP, shifted towards our DFT code", "charge": 0, "energy_eV": 2.01}, "HSE06": {"program": "our DFT code", "charge": 0, "energy_eV": 1.91, "by_charge_with_fermi_level_at_valence_band_top_eV": {"+2": 0.27, "+1": 1.08, "0": 1.91, "−1": 3.14, "−2": 4.37}}, "rev-vdW-DF2": {"program": "VASP, shifted towards our DFT code", "charge": 0, "energy_eV": 1.76}, "agreement": {"on_the_sign": "they agree", "spread_eV": 0.25, "spread_as_percent_of_the_mean_size": 13}}, "explaining_quantities": {"about": "These are for the first supercell, and the charges that came out stable, except those whose energy is only an estimate. Each functional relaxes from the last one's structure, and stops once it's predicted to gain under 8 meV more (16 in r²SCAN, after its first step), so distances may be a few hundredths of an Å off its own minimum, or still the last one's. One k-point can split bonds that should be equal, by as much as 6% for a soft centre in a narrow gap, and so a splitting of that size doesn't show a real distortion. A guest's move off its site may be false too. Orbitals are Kohn–Sham ones at the supercell's one k-point, which misses the band edges, and count from that functional's own valence-band top with no correction for the cell's charge, so they aren't transition levels. The nearest atoms needn't all be bonded.", "host_band_edges_on_r²SCAN+rVV10's_structure_with_the_mean_potentials_aligned": {"r²SCAN+rVV10": {"valence_band_top_eV": 0.0, "conduction_band_bottom_eV": 1.48}, "HSE06": {"valence_band_top_eV": -0.25, "conduction_band_bottom_eV": 1.75}}, "host_static_permittivity_in_r²SCAN_principal_values": [7.4, 12.0, 14.9], "r²SCAN+rVV10": {"moments_and_shares": "within VASP's atomic spheres", "nearest_atoms_of_the_replaced_atom_Å": {"As": [2.42, 2.44]}, "by_charge": {"+2": {"nearest_atoms_Å": {"Se": [2.27, 2.38], "As": [2.34, 2.39]}, "guest_off_its_site_Å": 1.73, "largest_move_of_a_host_atom_Å": 0.73, "the_cell's_moment_μB": 0, "highest_filled_orbital": {"eV": -0.1, "percent_on_the_guest": 1}, "lowest_empty_orbital": {"eV": 1.12, "percent_on_the_guest": 3}}, "+1": {"nearest_atoms_Å": {"Se": [2.26, 2.38], "As": [2.33, 2.38]}, "guest_off_its_site_Å": 1.6, "largest_move_of_a_host_atom_Å": 0.81, "the_cell's_moment_μB": 1, "moment_on_the_guest_μB": 0.01, "highest_filled_orbital": {"eV": 0.25, "percent_on_the_guest": 2}, "lowest_empty_orbital": {"eV": 1.04, "percent_on_the_guest": 3}}, "0": {"nearest_atoms_Å": {"As": [2.39, 2.45, 2.82], "Se": [2.52]}, "guest_off_its_site_Å": 0.74, "largest_move_of_a_host_atom_Å": 0.57, "the_cell's_moment_μB": 0, "highest_filled_orbital": {"eV": 0.09, "percent_on_the_guest": 16}, "lowest_empty_orbital": {"eV": 1.52, "percent_on_the_guest": 4}}, "-1": {"nearest_atoms_Å": {"Se": [2.41], "As": [2.41, 2.47]}, "guest_off_its_site_Å": 0.23, "largest_move_of_a_host_atom_Å": 1.32, "the_cell's_moment_μB": 1, "moment_on_the_guest_μB": 0.01, "highest_filled_orbital": {"eV": 0.26, "percent_on_the_guest": 8}, "lowest_empty_orbital": {"eV": 1.11, "percent_on_the_guest": 1}}, "-2": {"nearest_atoms_Å": {"As": [2.4, 2.45, 2.47, 2.5]}, "guest_off_its_site_Å": 0.66, "largest_move_of_a_host_atom_Å": 0.98, "the_cell's_moment_μB": 0, "highest_filled_orbital": {"eV": 0.11, "percent_on_the_guest": 7}, "lowest_empty_orbital": {"eV": 1.49, "percent_on_the_guest": 1}}}}, "HSE06": {"moments_and_shares": "Hirshfeld's and Voronoi's, in our DFT code", "nearest_atoms_of_the_replaced_atom_Å": {"As": [2.4, 2.42]}, "by_charge": {"+2": {"nearest_atoms_Å": {"Se": [2.26, 2.37], "As": [2.37, 2.37]}, "guest_off_its_site_Å": 1.71, "largest_move_of_a_host_atom_Å": 0.77, "the_cell's_moment_μB": 0, "highest_filled_orbital": {"eV": -0.1, "percent_on_the_guest": 2}, "lowest_empty_orbital": {"eV": 1.73, "percent_on_the_guest": 4}}, "+1": {"nearest_atoms_Å": {"Se": [2.26, 2.37], "As": [2.36, 2.37]}, "guest_off_its_site_Å": 1.61, "largest_move_of_a_host_atom_Å": 0.88, "the_cell's_moment_μB": 1, "moment_on_the_guest_μB": 0.02, "highest_filled_orbital": {"eV": 0.27, "percent_on_the_guest": 2}, "lowest_empty_orbital": {"eV": 1.57, "percent_on_the_guest": 4}}, "0": {"nearest_atoms_Å": {"As": [2.38, 2.44, 2.8], "Se": [2.52]}, "guest_off_its_site_Å": 0.73, "largest_move_of_a_host_atom_Å": 0.56, "the_cell's_moment_μB": 0, "highest_filled_orbital": {"eV": 0.13, "percent_on_the_guest": 23}, "lowest_empty_orbital": {"eV": 2.09, "percent_on_the_guest": 6}}, "-1": {"nearest_atoms_Å": {"Se": [2.39], "As": [2.41, 2.46]}, "guest_off_its_site_Å": 0.21, "largest_move_of_a_host_atom_Å": 1.36, "the_cell's_moment_μB": 1, "moment_on_the_guest_μB": 0.01, "highest_filled_orbital": {"eV": 0.31, "percent_on_the_guest": 18}, "lowest_empty_orbital": {"eV": 1.64, "percent_on_the_guest": 2}}, "-2": {"nearest_atoms_Å": {"As": [2.39, 2.44, 2.47, 2.48]}, "largest_move_of_a_host_atom_Å": 1.01, "the_cell's_moment_μB": 0, "highest_filled_orbital": {"eV": 0.17, "percent_on_the_guest": 8}, "lowest_empty_orbital": {"eV": 2.06, "percent_on_the_guest": 2}}}}, "DD-RSH-CAM": {"moments_and_shares": "Hirshfeld's and Voronoi's, in our DFT code", "nearest_atoms_of_the_replaced_atom_Å": {"As": [2.4, 2.42]}, "by_charge": {"+2": {"nearest_atoms_Å": {"Se": [2.26, 2.37], "As": [2.37, 2.38]}, "guest_off_its_site_Å": 1.71, "largest_move_of_a_host_atom_Å": 0.77, "the_cell's_moment_μB": 0, "highest_filled_orbital": {"eV": -0.1, "percent_on_the_guest": 2}, "lowest_empty_orbital": {"eV": 1.85, "percent_on_the_guest": 4}}, "0": {"nearest_atoms_Å": {"As": [2.39, 2.44, 2.8], "Se": [2.52]}, "guest_off_its_site_Å": 0.73, "largest_move_of_a_host_atom_Å": 0.56, "the_cell's_moment_μB": 0, "highest_filled_orbital": {"eV": 0.13, "percent_on_the_guest": 23}, "lowest_empty_orbital": {"eV": 2.22, "percent_on_the_guest": 6}}, "-1": {"nearest_atoms_Å": {"Se": [2.39], "As": [2.41, 2.46]}, "guest_off_its_site_Å": 0.21, "largest_move_of_a_host_atom_Å": 1.36, "the_cell's_moment_μB": 1, "moment_on_the_guest_μB": 0.01, "highest_filled_orbital": {"eV": 0.32, "percent_on_the_guest": 18}, "lowest_empty_orbital": {"eV": 1.75, "percent_on_the_guest": 2}}, "-2": {"nearest_atoms_Å": {"As": [2.4, 2.44, 2.48, 2.48]}, "largest_move_of_a_host_atom_Å": 1.0, "the_cell's_moment_μB": 0, "highest_filled_orbital": {"eV": 0.17, "percent_on_the_guest": 9}, "lowest_empty_orbital": {"eV": 2.2, "percent_on_the_guest": 3}}}}}, "structure": {"host": {"relaxed_in": "r²SCAN+rVV10", "relaxed_by": "our DFT code", "cell": {"a": 4.322, "b": 9.996, "c": 12.807, "beta": 109.2}, "sites": [["As", "4e", 0.108, 0.1757, 0.4892], ["As", "4e", 0.3747, 0.1973, 0.7645], ["Se", "4e", 0.1281, 0.6193, 0.5974], ["Se", "4e", 0.3178, 0.0911, 0.3468], ["Se", "4e", 0.4401, 0.702, 0.3782]], "starting_structure": "a measured one from the Crystallography Open Database"}, "defect_in_r²SCAN+rVV10": {"supercell_vectors_Å": [[0.0, 9.996, 0.0], [0.104, 0.0, 12.094], [12.967, 0.0, 0.006]], "the_16_nearest_atoms_from_the_guest_by_charge_Å": {"+2": [["Se", -1.22, -0.69, -1.79], ["As", 1.75, 1.36, -0.73], ["Se", -1.55, 1.42, 1.11], ["As", -0.71, -0.74, 2.16], ["As", -3.17, 0.44, -0.59], ["Se", 2.79, -0.18, -2.29], ["Se", 3.16, 1.54, 1.17], ["Se", 0.75, 0.51, 3.65], ["Se", -3.62, -1.62, 0.54], ["Se", -1.05, 3.55, -1.99], ["As", 3.73, -0.61, 2.12], ["As", 1.46, 0.99, -3.99], ["Se", 1.1, -3.47, -2.59], ["As", -1.61, -4.37, -0.91], ["Se", 1.32, 4.72, 0.76], ["As", -1.64, -4.15, 2.36]], "+1": [["Se", -1.18, -0.68, -1.81], ["As", 1.69, 1.4, -0.79], ["Se", -1.57, 1.46, 1.03], ["As", -0.75, -0.66, 2.17], ["As", -3.14, 0.45, -0.7], ["Se", 2.74, -0.13, -2.34], ["Se", 3.1, 1.63, 1.1], ["Se", 0.69, 0.6, 3.63], ["Se", -3.65, -1.55, 0.49], ["As", 3.65, -0.54, 2.0], ["Se", -1.11, 3.64, -2.07], ["As", 1.38, 1.03, -4.04], ["Se", 1.08, -3.4, -2.67], ["As", -1.69, -4.27, -1.02], ["As", -1.7, -4.07, 2.28], ["Se", 1.28, 4.79, 0.68]], "0": [["As", -0.14, 1.71, -1.67], ["As", -2.0, 0.49, 1.32], ["Se", 1.23, 2.16, 0.36], ["As", 2.46, 0.22, 1.36], ["Se", -0.71, 1.65, 2.99], ["As", 1.22, -3.0, 1.58], ["Se", 1.47, 0.84, -3.25], ["Se", -2.71, 2.57, 0.29], ["As", 1.23, -3.13, -1.72], ["Se", 3.87, -0.36, -0.49], ["Se", -0.27, -2.13, 3.31], ["Se", -0.32, -2.31, -3.39], ["Se", -0.19, -4.17, -0.03], ["Se", -2.83, 0.8, -3.12], ["As", -3.09, -2.97, 1.61], ["As", -3.13, -3.14, -1.72]], "-1": [["Se", -1.73, 0.25, -1.65], ["As", 0.68, 2.18, -0.77], ["As", -1.41, 0.69, 1.92], ["As", 1.67, -2.7, -1.07], ["Se", 2.05, 1.14, -2.53], ["As", 2.87, 0.84, 1.9], ["Se", 0.13, -2.19, -2.85], ["Se", -2.31, 2.74, 1.0], ["Se", 2.25, 2.91, 0.87], ["As", 1.75, -2.66, 2.22], ["As", -3.5, 1.66, -0.73], ["Se", 0.0, 1.93, 3.47], ["Se", 0.39, -3.91, 0.62], ["As", -2.47, -3.03, -1.12], ["As", -2.53, -2.75, 2.18], ["Se", 0.23, -1.88, 3.95]], "-2": [["As", 0.09, 2.06, -1.24], ["As", 1.94, 0.54, 1.4], ["As", -1.88, 0.46, 1.54], ["As", 0.7, -2.11, -1.13], ["Se", 1.57, 2.78, 0.58], ["Se", 1.58, 1.1, -2.92], ["As", 1.08, -2.68, 2.06], ["Se", -2.6, 2.56, 0.58], ["Se", -0.77, -1.97, -3.04], ["Se", -0.65, 1.8, 3.19], ["Se", 3.72, -0.12, -0.18], ["Se", -0.38, -3.71, 0.4], ["Se", -2.88, 0.95, -2.82], ["Se", -0.45, -1.94, 3.79], ["As", -3.23, -2.96, -1.35], ["As", -3.23, -2.8, 1.96]]}}}, "notes": {"on all the methods": ["Charges from +2 to −2 were calculated, in a supercell of 60 atoms whose images lie 10.0 Å apart. There, at one mean-value k-point, away from Γ, VASP relaxed 198 defect structures with PBEsol, and then, with r²SCAN+rVV10, the best at each charge that the defect held. A relaxation stops, often at its first step in the second functional, once it is predicted to gain under 4 meV more in the first or 8 meV in the second (16 after its first step), and that gain is counted. One that runs out of steps may have up to 50 meV left. The size correction (after Kumagai and Oba) uses a static permittivity of 7.4 to 14.9 by axis. Of the structures in PBEsol, 52 began from random distortions on the reported site, at charges of +2, +1, 0, −1 and −2, and three of these came to no usable end. Where PBEsol left other forms near the best there, the lowest few were relaxed in r²SCAN+rVV10 too. Last, nine in PBEsol began from the best structure of a nearby charge. That stage, with its finds carried to nearby charges, lowered the first supercell's own state by 0.14 eV at −1. Since the first supercell's size can decide between close structures, two more of them, at a charge of 0, were relaxed in r²SCAN+rVV10 in a larger one too. No clearly lower state came of that. Each of three sites of Se had its own search through the charges. The numbers here are for the site Se2, on which the defect costs least in r²SCAN+rVV10, to within 0.05 eV, at a charge of 0.", "The levels on the other sites are only for information, and are from r²SCAN+rVV10's energies in the first supercell, counted from HSE06's valence-band top. On Se3 it costs 0.19 eV more in mid-gap, and has (+2/+1) at 0.46 eV; (+1/0) at 0.47 eV; (0/−1) at 1.21 eV; (−1/−2) at 1.55 eV, though not all of that is settled. On Se1 it costs as much in mid-gap, and has (+2/+1) at 0.76 eV; (+1/0) at 0.87 eV; (0/−1) at 1.49 eV; (−1/−2) at 1.59 eV.", "Only the nearest neighbours are listed, so longer bonds may be left out.", "An element's sites are numbered in the order in which the structure lists them.", "Every value leaves out spin–orbit coupling, which in r²SCAN+rVV10 hardly changes the host's gap.", "The host was relaxed with its symmetry kept. On a coarser k-mesh that both codes took, VASP's gap with the supercell's PAW files differs from our DFT code's in HSE06 by −0.006 eV (−0.3%), and in DD-RSH-CAM by +0.011 eV (+0.5%).", "DD-RSH-CAM's share of exact exchange comes from the electronic permittivity in r²SCAN, and wasn't made self-consistent. Fitted to the screening in the random-phase approximation on r²SCAN's bands, its inverse range is 1.20 Å⁻¹.", "The search can still miss a lower structure. In 91 settled defects of a random sample, twelve further random starting structures at each charge that they held lowered the least energy at some Fermi level by over 0.1 eV in 11, in r²SCAN's first supercell. The median of those falls was 0.4 eV (17% of the gap), and the largest 1.9 eV. Counting unstable charges too, 27 of 424 states fell by over 0.1 eV. This record's values include no such further random structures.", "At a charge of −1, the stage with random starts replaced the search's earlier state, for a gain of under 0.5 eV. That earlier state didn't go on to any larger supercell or hybrid, where it could be the lower. ", "To scale any error here, 0.1 eV is 5% of this crystal's gap in HSE06. The tests and other runs of ours that the methods' notes cite mostly used earlier builds of the programs."], "on r²SCAN+rVV10": ["Aligned by the mean electrostatic potential, HSE06's valence-band top lies 0.25 eV below r²SCAN+rVV10's, and its conduction-band bottom 0.26 eV above r²SCAN+rVV10's, whose gap is 1.48 eV with the supercell's settings. Unless it is said below, a deep level stays put while those edges move, so its depth changes by that edge's shift.", "With r²SCAN+rVV10, VASP also relaxed the states that are stable or nearly so in a larger supercell, of 120 atoms whose images lie 15.7 Å apart, and corrected them likewise. That changed their energies by −0.10 eV at +2, −0.02 eV at +1, +0.04 eV at 0, +0.02 eV at −1, +0.01 eV at −1 with the hole trapped and +0.12 eV at −2. In that cell they and the perfect crystal were last relaxed with four k-points in place of one, which by itself changed their energies by up to 0.02 eV, except that a state with a trapped or a widely spread carrier kept one, and takes that change from a state without it. The results include those changes, while the structures and the relaxation that follows a capture are the first cell's. Any other charge takes the change of the nearest one that was repeated without a trapped carrier. Counting from the valence-band top, the first cell alone gave (+2/+1) at 0.64 eV; (+1/0) at 0.71 eV; (0/−2) at 1.09 eV. A still larger cell might move (−1/−2) by up to as much again, either way.", "At a charge of −2, it has 4 As at 2.40 to 2.50 Å, where Se had 2 As at 2.41 to 2.44 Å, and lies 0.7 Å off the site, and one As atom has moved 1.0 Å towards the defect's site. At a charge of −1, with one unpaired electron and 59% of the atoms' spin on one As, it has 2 As at 2.41 to 2.47 Å and 1 Se at 2.41 Å, where Se had 2 As at 2.41 to 2.44 Å, and one Se atom has moved 1.3 Å towards the defect's site. At a charge of 0, it has 3 As at 2.39 to 2.82 Å and 1 Se at 2.52 Å, where Se had 2 As at 2.41 to 2.44 Å, and lies 0.7 Å off the site. At a charge of +1, with one unpaired electron and 57% of the atoms' spin on one As, it has 2 Se at 2.26 to 2.38 Å and 2 As at 2.33 to 2.38 Å, where Se had 2 As at 2.41 to 2.44 Å, and lies 1.6 Å off the site, and one Se atom has moved 0.8 Å towards the defect's site. At a charge of +2, it has 2 Se at 2.27 to 2.38 Å and 2 As at 2.34 to 2.39 Å, where Se had 2 As at 2.41 to 2.44 Å, and lies 1.7 Å off the site, and one As atom has moved 0.7 Å away from the defect's site.", "At a charge of −1 the defect can capture a hole from the valence-band top, which frees 1.11 eV. The atoms then move, by 17.2 amu^½ Å in mass-weighted distance, and give 0.59 eV to phonons, so the emission peaks at 0.52 eV. Of that relaxation, 0.02 eV is the correction for the cell's size, mostly for the ions' polarisation beyond it. The motion and its forces are only those within the cell. Any error in HSE06's gap passes into these energies. So this capture's relaxation probably includes a step from one well to another, which one pair of parabolas doesn't describe, and no phonon energy, Huang–Rhys factor, barrier or width is given. With the atoms held, the captured hole's level lies near its band as the supercell's own run has that, which needn't be at the edge from which these energies count. So it may be mixed with that band's states, which would weaken the forces, and the phonons' energy, the Huang–Rhys factor and any emission's width aren't settled. In our tests of an earlier version of this method in GaN, emission peaks were 0.15 to 0.9 eV too low, or 4 to 26% of its gap.", "The charges +1 and −1 are stable by 0.03 eV at most, which is within this method's error, so they may not all be stable.", "The chemical potentials rest on energies at 0 K in r²SCAN+rVV10, by our DFT code, of the elements, the host and any competing phases, each relaxed within its symmetry and searched for lower magnetic states in small cells. Those phases were picked from lists of known and predicted crystals by earlier calculations and learned potentials' estimates, so one may have been missed. Unmeasured cells that seem to be only the host with a little of the guest weren't counted."], "on HSE06": ["Our DFT code then relaxed the perfect cell and six of the defect's structures in HSE06, on the same lattice but without dispersion forces. The perfect cell's atoms moved by up to 0.03 Å, which gained 0.11 eV, and the defect's structures were given the same moves beforehand. The valence-band top and the gap of 2.04 eV are HSE06's by our DFT code for the crystal's own cell, whose atoms were relaxed likewise, but on a k-mesh and with its symmetry kept. That widened the gap by 0.04 eV.", "At each structure's end our DFT code searched for a lower electronic state, with the net spin free. The atoms were held in that search, so it can miss a state that is lower only once they have moved. For the states that count it found none more than 0.03 eV lower.", "With r²SCAN+rVV10, VASP also relaxed the states that are stable or nearly so in a larger supercell, of 120 atoms whose images lie 15.7 Å apart, and corrected them likewise. That changed their energies by −0.10 eV at +2, −0.02 eV at +1, +0.04 eV at 0, +0.02 eV at −1 and +0.12 eV at −2. In that cell they and the perfect crystal were last relaxed with four k-points in place of one, which by itself changed their energies by up to 0.02 eV, except that a state with a trapped or a widely spread carrier kept one, and takes that change from a state without it. HSE06 wasn't run in that cell, and its energies at those charges are given the same changes. A still larger cell might move a level by up to as much again, either way. Any other charge takes the change of the nearest one that was repeated without a trapped carrier. Where its own hole is spread and not trapped, that state takes the change of the one without it.", "As the Fermi level rises through the gap, the defect's charge goes from +2 to +1, then 0, then −1, then −2. (+2/+1) lies 0.82 eV above the valence-band top and 1.22 eV below the conduction-band bottom. (+1/0) lies 0.83 eV above the valence-band top and 1.21 eV below the conduction-band bottom. (0/−1) lies 1.22 eV above the valence-band top and 0.81 eV below the conduction-band bottom. (−1/−2) lies 1.23 eV above the valence-band top and 0.80 eV below the conduction-band bottom.", "Counting from the valence-band top, the study from r²SCAN+rVV10's energies, in HSE06's gap of 2.00 eV on r²SCAN's structure, has (+2/+1) at 0.72 eV; (+1/0) at 0.77 eV; (0/−1) at 1.11 eV; (−1/−2) at 1.15 eV.", "At a charge of −2, it has 4 As at 2.39 to 2.48 Å, where Se had 2 As at 2.39 to 2.42 Å, and lies 0.7 Å off the site, and one As atom has moved 1.0 Å towards the defect's site. At a charge of −1, with one unpaired electron and 60% of the atoms' spin on one As, it has 1 Se at 2.39 Å and 2 As at 2.41 to 2.46 Å, where Se had 2 As at 2.39 to 2.42 Å, and one Se atom has moved 1.4 Å towards the defect's site. At a charge of 0, it has 3 As at 2.38 to 2.80 Å and 1 Se at 2.52 Å, where Se had 2 As at 2.39 to 2.42 Å, and lies 0.7 Å off the site. At a charge of +1, with one unpaired electron and 57% of the atoms' spin on one As, it has 2 Se at 2.26 to 2.37 Å and 2 As at 2.36 Å, where Se had 2 As at 2.39 to 2.42 Å, and lies 1.6 Å off the site, and one Se atom has moved 0.9 Å towards the defect's site. At a charge of +2, it has 2 Se at 2.26 to 2.37 Å and 2 As at 2.37 Å, where Se had 2 As at 2.39 to 2.42 Å, and lies 1.7 Å off the site, and one Se atom has moved 0.8 Å towards the defect's site.", "The defect's own relaxation in HSE06 gained 0.05 eV at +2, 0.03 eV at +1, 0.02 eV at 0, 0.03 eV at −1 and 0.03 eV at −2.", "At a charge of +1 the defect can capture an electron from the conduction-band bottom, which frees 1.21 eV. The atoms then rearrange, by 18.8 amu^½ Å in mass-weighted distance, and give 0.55 eV to phonons, so the emission peaks at 0.66 eV. Of that relaxation, 0.02 eV is the correction for the cell's size, mostly for the ions' polarisation beyond it. The motion and its forces are only those within the cell. An atom moves by 1.5 Å or more, even to the nearest copy of the final structure. Any error in HSE06's gap passes into these energies. So this capture's relaxation may include a step from one well to another, which one pair of parabolas doesn't describe, and no phonon energy, Huang–Rhys factor, barrier or width is given. This hybrid's light, as it's calculated here, wasn't checked against measurement.", "The charges +1 and −1 are stable by 0.01 eV at most, which is within this method's error, so they may not all be stable."], "on DD-RSH-CAM": ["Our DFT code then relaxed the perfect cell and six of the defect's structures in DD-RSH-CAM, on the same lattice but without dispersion forces. The perfect cell's atoms moved by up to 0.03 Å, which gained 0.12 eV, and the defect's structures were given the same moves beforehand. The valence-band top and the gap of 2.16 eV are DD-RSH-CAM's by our DFT code for the crystal's own cell, whose atoms were relaxed likewise, but on a k-mesh and with its symmetry kept. That widened the gap by 0.04 eV. DD-RSH-CAM's share of exact exchange falls from 100% at short range to 11% at long range, which is the inverse of the crystal's electronic permittivity, and is half way between at 0.4 Å.", "At each structure's end our DFT code searched for a lower electronic state, with the net spin free. The atoms were held in that search, so it can miss a state that is lower only once they have moved. For the states that count it found none more than 0.03 eV lower.", "With r²SCAN+rVV10, VASP also relaxed the states that are stable or nearly so in a larger supercell, of 120 atoms whose images lie 15.7 Å apart, and corrected them likewise. That changed their energies by −0.10 eV at +2, −0.02 eV at +1, +0.04 eV at 0, +0.02 eV at −1 and +0.12 eV at −2. In that cell they and the perfect crystal were last relaxed with four k-points in place of one, which by itself changed their energies by up to 0.02 eV, except that a state with a trapped or a widely spread carrier kept one, and takes that change from a state without it. DD-RSH-CAM wasn't run in that cell, and its energies at those charges are given the same changes. A still larger cell might move a level by up to as much again, either way. Any other charge takes the change of the nearest one that was repeated without a trapped carrier. Where its own hole is spread and not trapped, that state takes the change of the one without it.", "As the Fermi level rises through the gap, the defect's charge goes from +2 to 0, then −1, then −2. (+2/0) lies 0.89 eV above the valence-band top and 1.27 eV below the conduction-band bottom. It takes more than one electron at once, but there the charge +1 lies 0.00 eV higher, so near that a negative U isn't shown. (0/−1) lies 1.29 eV above the valence-band top and 0.86 eV below the conduction-band bottom. (−1/−2) lies 1.31 eV above the valence-band top and 0.85 eV below the conduction-band bottom.", "Counting from the valence-band top, the study from r²SCAN+rVV10's energies, in HSE06's gap of 2.0 eV, has (+2/+1) at 0.72 eV; (+1/0) at 0.77 eV; (0/−1) at 1.11 eV; (−1/−2) at 1.15 eV. That puts (+2/+1) 1.28 eV, (+1/0) 1.22 eV, (0/−1) 0.89 eV and (−1/−2) 0.85 eV below HSE06's conduction-band bottom.", "At a charge of −2, it has 4 As at 2.40 to 2.48 Å, where Se had 2 As at 2.39 to 2.42 Å, and lies 0.7 Å off the site, and one As atom has moved 1.0 Å towards the defect's site. At a charge of −1, with one unpaired electron and 60% of the atoms' spin on one As, it has 1 Se at 2.39 Å and 2 As at 2.41 to 2.46 Å, where Se had 2 As at 2.39 to 2.42 Å, and one Se atom has moved 1.4 Å towards the defect's site. At a charge of 0, it has 3 As at 2.39 to 2.80 Å and 1 Se at 2.52 Å, where Se had 2 As at 2.39 to 2.42 Å, and lies 0.7 Å off the site. At a charge of +2, it has 2 Se at 2.26 to 2.37 Å and 2 As at 2.37 Å, where Se had 2 As at 2.39 to 2.42 Å, and lies 1.7 Å off the site, and one Se atom has moved 0.8 Å towards the defect's site.", "The defect's own relaxation in DD-RSH-CAM gained 0.05 eV at +2, 0.03 eV at +1, 0.02 eV at 0, 0.03 eV at −1 and 0.03 eV at −2.", "The following capture's numbers are only for information, and aren't settled, since one of its two states isn't counted as stable. At a charge of +2 the defect can capture an electron from the conduction-band bottom, which frees 1.27 eV. The atoms then move, by 7.6 amu^½ Å in mass-weighted distance, and give 0.59 eV to phonons, so the emission peaks at 0.68 eV. By the forces that set off that motion, the phonons' mean energy is 15 meV, and so the Huang–Rhys factor is 39. That makes the band 0.22 eV wide at half its height in the cold, and 0.42 eV at 300 K. The two states' parabolas cross 0.19 eV up, which is the classical barrier to capture without light. Any error in DD-RSH-CAM's gap passes into these energies. This capture is at the level (+2/+1), 0.89 eV above the valence-band top and 1.27 eV below the conduction-band bottom. That isn't among the levels above, since the state at a charge of +1 misses being stable by 0.00 eV where it comes nearest. In that state, with one unpaired electron and 57% of the atoms' spin on one As, it has 2 Se at 2.25 to 2.37 Å and 2 As at 2.37 Å, where Se had 2 As at 2.39 to 2.42 Å, and lies 1.6 Å off the site, and one Se atom has moved 0.9 Å towards the defect's site.", "The charge −1 is stable by only 0.01 eV, which is within this method's error, so it may not be stable at all."]}, "run_times": ["HSE06 single point, with a search for lower states, in our DFT code, 2 runs (60 atoms): 108 to 222 s each on 8 vCPUs (AMD EPYC).", "HSE06 relaxation, with a search for lower states, in our DFT code (60 atoms): 16 s on one H200.", "HSE06 band edges of the host in our DFT code (20 atoms): 18 s on 16 vCPUs (AMD EPYC).", "HSE06 relaxation of the host's own cell in our DFT code (20 atoms): 133 s on 8 vCPUs (Intel Xeon).", "HSE06 band edges of the host in our DFT code (20 atoms): 52 s on 8 vCPUs (AMD EPYC).", "HSE06 relaxation, with a search for lower states, in our DFT code, 6 runs (60 atoms): 417 to 1,951 s each on 8 vCPUs (AMD EPYC, Intel Xeon).", "DD-RSH-CAM single point, with a search for lower states, in our DFT code, 2 runs (60 atoms): 384 to 471 s each on 8 vCPUs (AMD EPYC).", "DD-RSH-CAM relaxation, with a search for lower states, in our DFT code, 7 runs (60 atoms): 313 to 2,389 s each on 8 vCPUs (AMD EPYC, Intel Xeon).", "DD-RSH-CAM band edges of the host in our DFT code (20 atoms): 24 s on 16 vCPUs (AMD EPYC).", "DD-RSH-CAM relaxation of the host's own cell in our DFT code (20 atoms): 84 s on 8 vCPUs (AMD EPYC).", "DD-RSH-CAM band edges of the host in our DFT code (20 atoms): 127 s on 8 vCPUs (Intel Xeon).", "HSE06 single point of a reference in our DFT code, 2 runs (2 to 3 atoms): 7 to 17 s each on 8 vCPUs (AMD EPYC).", "r²SCAN+rVV10 single point, with a search for lower states, in our DFT code, 6 runs (60 atoms): 70 to 300 s each on 8 vCPUs (AMD EPYC, Intel Xeon).", "r²SCAN+rVV10 single point of a reference in our DFT code, 2 runs (2 to 3 atoms): 3 s each on 8 vCPUs (AMD EPYC).", "G₀W₀ of the host in our DFT code (20 atoms): 68 s on 16 vCPUs (Intel Xeon).", "G₀W₀ of a doped supercell in our DFT code (60 atoms): 204 s on 16 vCPUs (Intel Xeon)."]}